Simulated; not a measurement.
{"formula": "BaB12H12", "space_group": "P31c", "property": "large polarons", "method": {"name": "r²SCAN, by Fröhlich's model and Feynman's solution of it, from the band masses, the Born charges and the vibrations at Γ", "program": "dft", "known_error": "In our tests on six simple semiconductors and halides, the electrons' coupling lay within 20% of the value that follows from measurements in five (listed by Devreese, arXiv:cond-mat/0004497) and was half of it in CuCl (whose measured phonon we took from memory), and holes, edges of d or f bands and compounds of Pb, Bi or Po weren't tested."}, "notes": ["Masses are in electron masses, at the polar phonons' energy from each band edge, and α is the Fröhlich coupling. The model leaves out short-range forces, which can trap a carrier whatever its α.", "Here k is in the reciprocal vectors of the cell that is given.", "The remaining notes are on the crystal's structure and ground state.", "The gap in r²SCAN is typically 20 to 30% too narrow, by our tests."], "structure": {"cell": {"a": 7.292, "c": 11.776}, "sites": [["Ba", "2b", "1/3", "2/3", -0.0003], ["B", "6c", 0.0848, 0.4711, 0.3477], ["B", "6c", 0.1365, 0.7194, 0.4023], ["B", "6c", 0.1797, 0.5448, 0.4887], ["B", "6c", 0.2121, 0.6998, 0.2613], ["H", "6c", 0.0016, 0.7596, 0.9223], ["H", "6c", 0.0739, 0.4586, 0.5706], ["H", "6c", 0.0902, 0.4223, 0.8249], ["H", "6c", 0.1243, 0.7243, 0.1816]], "relaxed_in": "r²SCAN", "starting_structure": "a calculated one from the Materials Project"}, "values": {"electron_frohlich_coupling": 2.65, "electron_polaron_binding_meV": 59, "electron_polaron_mass_m_e": 1.2, "hole_frohlich_coupling": null, "hole_polaron_binding_meV": null, "hole_polaron_mass_m_e": null, "mean_longitudinal_polar_phonon_meV": 21}, "ground_state": {"method": "r²SCAN", "program": "dft", "energy_above_hull_meV_per_atom": 0, "magnetic_order": "none"}, "notes_on_the_results": {"notes": ["ε∞ is 2.82 and ε₀ is 4.29, and 1/ε∞ − 1/ε₀, as a mean over directions, is 0.121. The longitudinal polar modes that screen most lie between 16 and 19 meV.", "Electrons, at Γ: the conductivity mass is 0.68, and α uses ⟨√m⟩² = 0.66. Summed over the polar modes, α is 2.65, and with a mean phonon of 21 meV the length √(ħ/2mω) is 16.4 Å. The polaron is bound by 58.7 meV, and its mass is 1.2.", "Holes, at H: the conductivity mass is 5.0, and α uses ⟨√m⟩² = 3.6. Summed over the polar modes, α is 6.26, and with a mean phonon of 21 meV the length √(ħ/2mω) is 7.0 Å. The polaron is bound by 150 meV, and its mass is 70. With the band's anisotropy, the coupling adds to the polaron's mass, to first order, as α = 8.71 would in a round band. By direction and band, the masses run from about 1.2 to 30 or more, so one mass stands for them only roughly. The polaron's binding and mass are unsure, since so strongly coupled a carrier may well trap itself and hop, which a large polaron's model doesn't describe. The conductivity mass and the polaron's mass are unsure, since they depend on how the band is interpolated and averaged between the calculated directions. None of these numbers for the holes counts as a value, since in some directions their band turns back short of the energy at which its mass is fitted, so that the fitted masses jump from one direction to the next, and since in r²SCAN another valley at a point near k = (0.36, −0.18, 0.22), or a flat stretch of the band, lies within 0.05 eV of their edge, and the model leaves that out.", "Each band within 0.12 eV of an edge is calculated out to 0.4 Å⁻¹ from it, and interpolated smoothly between the calculated directions. The conductivity mass is from the carriers' mean squared speed in those bands, by Boltzmann's weights. Their kT is set to two fifths of the phonons' energy, so that a parabolic band's current would be carried at that energy.", "For the coupling and the range of masses, a band is taken as a parabola in each direction, which understates α and the polaron's mass where it flattens further out. Where it doesn't reach the phonons' energy, the parabola is fitted where it comes nearest to that, and is rough. In the coupling, a split-off band counts by its Boltzmann factor at 300 K, or is left out if it's over 0.04 eV away and flat in some direction. A polaron's mass is the conductivity mass times the factor that Feynman's whole solution gives for the ellipsoid that best fits its band."]}, "run_times": {"this_property": ["r²SCAN DFPT Γ-point phonons, permittivity and Born charges with their ground state (50 atoms, 32 k-points, further k-points of its own for the field's response): 2.8 min on 16 vCPUs (Intel Xeon).", "r²SCAN single point with band energies, 4 runs (50 atoms, 32 k-points): from 17 s (bands at 12 k-points) to 40 s (bands at 71 k-points) on 16 vCPUs (Intel Xeon), summing to 1.8 min.", "r²SCAN single point with band energies (50 atoms, 32 k-points, bands at 1 k-point): 35 s on 4 vCPUs (Intel Xeon).", "Together these used 76 vCPU-minutes."]}}